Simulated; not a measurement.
{"formula": "Li(NH3)I", "space_group": "Cmc2_1", "property": "relaxed structure and formation energy", "method": {"name": "r²SCAN+rVV10", "program": "dft", "known_error": "On layered crystals in our tests, it missed measured formation enthalpies by 0.08 eV per atom and volumes by 1.9% on average. Its competing phases and elements may have used any of our builds. Put on one zero, their energies agreed within 0.13 meV per atom in nine of ten, but about one magnetic run in fifty ended in another state."}, "notes": ["The values with spin–orbit coupling rest on a further run, with no atom moved. All the others leave it out.", "The hull is built from a list of measured and predicted phases of these elements, in the same method. Most of those were relaxed by a learned potential and then loosely by DFT, which in a few left the potential's cell as it was.", "The formation energy leaves out zero-point energy, which matters with so much hydrogen, and in our tests those of compounds rich in N–H bonds lay 0.06 to 0.19 eV per atom below their measured enthalpies.", "A label such as H1 counts that element's sites, in the structure's order.", "The formation energy is relative to bcc Li, N₂ molecules, H₂ molecules and solid I₂.", "The gap in r²SCAN+rVV10 is typically 20 to 30% too narrow, by our tests.", "With spin–orbit coupling a gap in r²SCAN+rVV10 is usually too narrow, so it needn't be nearer the real one than the gap without."], "values": {"formation_energy_eV_per_atom": -0.757, "energy_above_hull_meV_per_atom": 0, "cohesive_energy_eV_per_atom": 3.24, "band_gap_eV": 4.69, "gap_is_direct": true, "least_direct_gap_eV": 4.69, "density_g_per_cm3": 2.65, "volume_Å3_per_atom": 15.78, "magnetic_order": "none", "formation_energy_with_spin_orbit_eV_per_atom": -0.752, "band_gap_with_spin_orbit_eV": 4.4, "least_direct_gap_with_spin_orbit_eV": 4.4, "dimensions_of_bonding": 2, "is_polar": true, "nearest_neighbours_Å": {"N–H": 1.02, "Li–N": 2.0, "Li–I": 2.79}, "neighbours": {"Li": "1 N at 2.00 Å and 3 I (1 at 2.79 and 2 at 2.80 Å) [LiNI₃ tetrahedron]", "N": "3 H at 1.02 Å and 1 Li at 2.00 Å", "H1": "1 N at 1.02 Å, facing 2 I at 3.08 Å (N–H···I 133°)", "H2": "1 N at 1.02 Å, facing 1 I at 2.97 Å (N–H···I 157°)", "I": "3 Li (1 at 2.79 and 2 at 2.80 Å)"}, "lowest_mixture_of_other_formulas": [{"formula": "NH3", "space_group": "P2_13", "share_of_atoms": 0.667, "formation_energy_eV_per_atom": -0.365, "structure_is_from": "the Materials Project"}, {"formula": "LiI", "space_group": "Fm-3m", "share_of_atoms": 0.333, "formation_energy_eV_per_atom": -1.365, "structure_is_from": "the Materials Project"}], "energy_above_that_mixture_meV_per_atom": -59}, "structure": {"cell": {"a": 4.523, "b": 14.207, "c": 5.894}, "sites": [["Li", "4a", 0, 0.1739, 0], ["N", "4a", 0, 0.0726, 0.235], ["H", "4a", 0, 0.1023, 0.3921], ["H", "8b", 0.179, 0.0292, 0.2305], ["I", "4a", 0, 0.3468, 0.2243]], "relaxed_in": "r²SCAN+rVV10", "before_relaxation": {"source": "a calculated one from the Materials Project", "space_group": "P2_1", "cell": {"a": 4.783, "b": 6.426, "c": 7.626, "beta": 105.83}, "sites": [["Li", "2a", 0.1965, 0, 0.3598], ["N", "2a", 0.0579, 0.7791, 0.1638], ["H", "2a", 0.0951, 0.64, 0.2319], ["H", "2a", 0.1468, 0.7665, 0.0569], ["H", "2a", 0.1624, 0.2871, 0.8933], ["I", "2a", 0.3338, 0.7453, 0.6747]]}}, "notes_on_the_results": {"notes": ["DFT reaches this structure both by itself and after a learned potential has taken the relaxation's first steps. No distortion of lower symmetry was looked for, except any that an order of spins or orbitals brings, so the crystal may be unstable against one.", "The crystal's relaxation began in space group P2_1 with 12 atoms in the primitive cell, and ended within 0.03 Å of the higher symmetry of space group Cmc2_1.", "Through its 1 N and 3 I, Li shares corners with 6 Li (Li–I–Li 101 to 108°).", "The strongest bonds, judged by their lengths, form layers, and the shortest contact between those is H–H at 2.85 Å. Between atoms other than H it is N–N at 3.60 Å.", "No other structure of this formula was found to lie lower.", "No moments survive from a start with parallel spins.", "The band gap is direct, at Γ."]}, "run_times": {"relaxation_and_ground_state": ["r²SCAN+rVV10 single point, 3 runs (12 atoms): from 8 s (36 k-points) to 17 s (40 k-points, spin-polarised) on 4 vCPUs (AMD EPYC), summing to 42 s.", "r²SCAN+rVV10 relaxation, 3 runs (12 atoms): from 7 s (54 k-points, 2 steps) to 13 s (54 k-points, 10 steps) on 16 vCPUs (AMD EPYC), summing to 30 s.", "r²SCAN+rVV10 relaxation, 2 runs (12 atoms): 11 s (36 k-points, 2 steps) and 12 s (24 k-points, 7 steps) on 4 vCPUs (AMD EPYC).", "r²SCAN+rVV10 single point with band energies (12 atoms, 54 k-points, bands at 120 k-points): 8 s on 16 vCPUs (AMD EPYC).", "r²SCAN+rVV10 single point with band energies (12 atoms, 54 k-points, bands at 5 k-points): 10 s on 4 vCPUs (Intel Xeon).", "r²SCAN+rVV10+SOC single point with band energies, 2 runs (12 atoms, 36 k-points): 8 s (bands at 13 k-points) and 10 s (with a search for the band edges over many further k-points) on 16 vCPUs (AMD EPYC).", "Together these used 20 vCPU-minutes."]}}